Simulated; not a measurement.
{"material": "amorphous SiO₂/largely crystalline HfO₂ with an oxide layer of 75% Ta and 25% Cs", "family": "dipole layers between amorphous silica and largely crystalline hafnia", "design": {"dopant": "Ta", "codopant": "Cs", "share": 25}, "added_cations_1e14_per_cm2": {"Cs": 1.81, "Ta": 5.44}, "method": "Learned potentials made this structure. NEP89 quenched the two films, and PET-MAD relaxed them, and then, with every mass set to 25 u, melted the middle of the stack at 5000 K, held it at 3200 K for 4.5 ps, cooled it to 1400 K in 9 ps and then to 100 K, and relaxed it. r²SCAN at 500 eV (PAW, Γ point, dipole correction) then relaxed it for up to 12 steps, towards 0.12 eV/Å. Atoms tagged 0 stayed where the potentials put them, and those tagged 2 moved as one body. The undoped stacks' and crystalline oxides' values were calculated beforehand in the DFT code, with the same PAW files. A threshold shift is the vacuum step of a blank, which is the same stack with a layer of HfO₂, less this stack's.", "check_against_measurements": "This method missed its check: for six elements, differences between mean shifts were 0.32 V off, where 0.25 was allowed and predicting no change gives 0.44. That supports a large change's direction, and not its size. The other quantities are unchecked. No measured shift was compared for Cs.", "limits": "There is no silicon channel, gate metal or fixed charge, and the layer was put at the interface by hand. The potentials have no explicit long-range electrostatics. PET-MAD's energies favour large dipoles more than r²SCAN's do, so it probably exaggerates differences between layers. The slab's free faces can set its gap. The melt's height is fixed by an assumed volume for each oxide, which the added thickness mostly repeats.", "note": "This is one small glass. Its step scatters from glass to glass by 0.6 to 1.2 V, depending on the layer, so only the mean of many is a prediction. A state's shares are as the DFT code divides it among the atoms, and another division would give other shares.", "zero_of_the_shifts": "The blank only adds HfO₂ to HfO₂, which should shift nothing, yet its vacuum step lies 0.26 ± 0.05 V from that of the stack with no layer, for an unknown cause. So the zero of these shifts is unsure by about that much, and those from the blank were mostly more negative than the measured ones.", "threshold_shift_of_all_cells_V": {"mean": -0.837, "standard_error": 0.093, "cells": 128, "mean_from_the_stack_with_no_layer": -0.572}, "r2SCAN": {"vacuum_step_hafnia_less_silica_eV": -0.376, "slab_gap_eV": 3.828, "highest_filled_state_shares": {"O": 0.93, "Si": 0.0, "Hf": 0.06, "Cs": 0.0, "Ta": 0.01}, "lowest_empty_state_shares": {"O": 0.37, "Si": 0.01, "Hf": 0.07, "Cs": 0.0, "Ta": 0.56}, "threshold_shift_V": -1.243, "largest_force_left_eV_per_angstrom": 0.241, "dopants": {"Cs": {"effective_coordination_number": 8.18, "oxygen_bond_angstrom": 3.19, "share_of_its_oxygens_on_Si": 0.48, "share_of_its_oxygens_on_Hf": 0.43}, "Ta": {"effective_coordination_number": 5.41, "oxygen_bond_angstrom": 1.966, "share_of_its_oxygens_on_Si": 0.13, "share_of_its_oxygens_on_Hf": 0.7}}, "Si_O_Si_bridges": 45, "oxygens_on_one_Si": 6, "O_O_bonds": 0}, "structure_from_the_learned_potentials": {"cell_angstrom": [10.5, 10.5, 30.0], "elements": "O O O O O O Si Si O Si Si O Si Si O O O Si O O O O O Si O Si O O O O O O Si O O Si Si Si O Si O O O O Si O O O Si O O Si Si Si O Si O O O Si O Si O O O Si O O O Si O O O Hf O Hf O O Hf O O O O O Hf Hf O O O O O O Hf O Hf O O O O Hf O O O O O O Hf Hf Hf Hf O O Hf O O O Hf Hf O O O Hf O O O Hf Hf Hf O Hf O O O Hf Hf O O Hf O O O O O Hf O O Cs O Ta O Cs Ta Ta O O O O O O O Ta Ta O O O O O Ta", "tags": "010010110101110000001111100001100101110110010101000011100010001111111111211221122212122212112112111122211112121122222122212122222121121112112111111111111111111111111111", "positions_angstrom": [[6.141, 8.973, 7.354], [10.421, 3.658, 12.146], [9.391, 1.949, 9.114], [10.166, 5.298, 6.308], [0.958, 7.791, 9.953], [6.963, 2.756, 8.467], [8.352, 3.193, 9.197], [0.833, 9.955, 13.293], [1.742, 6.793, 5.536], [4.554, 8.711, 10.478], [8.683, 5.002, 6.914], [9.033, 0.479, 11.138], [8.804, 3.585, 12.196], [4.722, 1.094, 14.504], [5.403, 3.307, 6.509], [3.148, 7.397, 7.713], [1.824, 9.548, 8.037], [3.17, 6.574, 6.308], [3.683, 3.306, 8.487], [4.172, 9.455, 9.104], [6.006, 9.054, 11.094], [8.376, 2.253, 13.04], [9.289, 6.881, 11.125], [3.462, 3.274, 10.113], [4.451, 7.07, 10.367], [0.199, 6.823, 6.059], [8.494, 9.266, 6.63], [4.538, 7.1, 5.58], [6.724, 8.22, 5.059], [3.482, 1.734, 10.701], [4.476, 0.87, 12.908], [7.877, 6.436, 6.693], [0.592, 8.653, 8.624], [2.013, 3.89, 10.541], [10.077, 9.801, 9.108], [9.048, 0.426, 9.546], [0.328, 7.334, 11.372], [6.551, 8.892, 12.634], [7.638, 0.006, 8.868], [7.892, 6.312, 11.761], [2.901, 10.456, 17.911], [3.407, 5.007, 6.56], [8.854, 4.558, 8.488], [1.127, 6.009, 11.901], [5.357, 8.448, 5.997], [8.213, 5.008, 12.7], [4.016, 9.436, 6.339], [3.468, 9.464, 11.441], [8.147, 7.855, 5.848], [7.968, 3.675, 6.229], [6.979, 1.038, 6.521], [7.304, 10.127, 7.342], [3.311, 0.554, 11.847], [5.299, 5.689, 10.01], [3.758, 0.111, 15.398], [4.506, 4.257, 7.476], [0.11, 7.644, 7.46], [5.345, 5.358, 8.389], [7.498, 10.151, 12.973], [3.329, 9.028, 7.788], [9.567, 7.525, 5.08], [6.842, 2.643, 6.857], [8.108, 3.419, 10.754], [9.955, 0.261, 13.568], [5.429, 8.81, 13.748], [8.674, 0.676, 12.683], [4.576, 4.371, 10.683], [1.425, 9.65, 14.766], [6.795, 5.93, 10.606], [1.354, 4.388, 11.937], [0.556, 8.55, 12.461], [1.808, 0.512, 12.491], [10.292, 3.61, 24.939], [3.319, 9.258, 19.491], [0.372, 10.288, 17.263], [10.291, 10.3, 23.414], [5.041, 9.182, 23.126], [6.646, 5.384, 21.133], [4.876, 6.694, 20.69], [5.04, 6.46, 22.927], [5.042, 3.93, 23.117], [6.789, 3.611, 24.937], [3.196, 7.73, 21.05], [8.541, 9.185, 23.121], [5.359, 1.529, 20.81], [6.791, 5.049, 23.407], [10.293, 6.416, 24.879], [10.289, 1.167, 24.891], [5.098, 3.061, 19.379], [1.54, 9.18, 23.122], [10.071, 5.345, 21.178], [6.108, 5.927, 17.079], [1.54, 7.708, 24.511], [2.821, 10.352, 21.155], [5.838, 9.262, 15.724], [8.542, 3.935, 23.125], [10.12, 7.395, 17.395], [4.494, 5.412, 19.067], [8.146, 5.569, 19.046], [7.936, 6.759, 17.066], [5.049, 1.209, 22.93], [8.541, 6.462, 22.924], [3.288, 8.856, 24.941], [7.014, 0.065, 21.363], [1.17, 4.86, 15.24], [6.969, 2.781, 21.303], [6.914, 3.944, 19.68], [1.541, 2.461, 24.516], [8.231, 6.833, 20.612], [5.04, 7.709, 24.514], [8.104, 8.129, 18.748], [6.166, 0.709, 15.072], [10.293, 5.047, 23.408], [3.292, 6.413, 24.883], [1.545, 6.457, 22.925], [10.289, 8.857, 24.938], [3.291, 10.294, 23.413], [10.119, 8.953, 18.674], [6.79, 6.417, 24.882], [6.791, 8.858, 24.94], [8.542, 1.215, 22.93], [1.52, 1.36, 20.947], [1.543, 3.928, 23.121], [6.547, 7.989, 20.654], [3.292, 3.608, 24.938], [3.292, 5.046, 23.408], [8.54, 7.712, 24.509], [5.042, 2.463, 24.512], [3.294, 1.166, 24.882], [8.594, 1.383, 20.782], [1.537, 1.208, 22.933], [1.572, 5.315, 19.735], [4.503, 7.77, 18.817], [6.791, 10.3, 23.415], [3.273, 3.933, 19.851], [8.812, 10.41, 19.288], [7.463, 8.184, 15.816], [8.541, 2.462, 24.516], [6.905, 1.292, 19.311], [10.346, 2.68, 21.215], [6.795, 1.168, 24.89], [3.543, 5.142, 21.374], [5.033, 10.231, 19.93], [1.303, 6.962, 20.834], [2.405, 3.999, 13.134], [7.354, 7.485, 12.696], [8.533, 2.108, 16.358], [3.408, 2.372, 21.111], [2.717, 3.684, 15.025], [1.863, 2.135, 15.908], [3.158, 7.172, 13.708], [10.474, 3.993, 19.818], [4.237, 6.407, 17.29], [2.228, 6.38, 17.258], [8.77, 3.083, 19.373], [6.246, 9.787, 17.637], [9.973, 7.854, 20.587], [0.084, 4.303, 17.873], [4.398, 7.898, 16.195], [1.543, 2.787, 19.401], [1.962, 0.264, 16.322], [6.896, 9.748, 19.343], [4.279, 2.626, 14.722], [10.379, 0.168, 21.245], [3.775, 4.872, 15.966], [1.464, 8.422, 19.312], [9.125, 5.567, 16.022], [0.428, 5.719, 16.756]]}, "structure_after_r2SCAN": {"cell_angstrom": [10.5, 10.5, 30.0], "elements": "O O O O O O Si Si O Si Si O Si Si O O O Si O O O O O Si O Si O O O O O O Si O O Si Si Si O Si O O O O Si O O O Si O O Si Si Si O Si O O O Si O Si O O O Si O O O Si O O O Hf O Hf O O Hf O O O O O Hf Hf O O O O O O Hf O Hf O O O O Hf O O O O O O Hf Hf Hf Hf O O Hf O O O Hf Hf O O O Hf O O O Hf Hf Hf O Hf O O O Hf Hf O O Hf O O O O O Hf O O Cs O Ta O Cs Ta Ta O O O O O O O Ta Ta O O O O O Ta", "tags": "010010110101110000001111100001100101110110010101000011100010001111111111211221122212122212112112111122211112121122222122212122222121121112112111111111111111111111111111", "positions_angstrom": [[6.141, 8.973, 7.354], [10.338, 3.668, 12.101], [9.391, 1.949, 9.114], [10.166, 5.298, 6.308], [0.924, 7.782, 9.947], [6.963, 2.756, 8.467], [8.347, 3.192, 9.199], [0.698, 9.96, 13.282], [1.742, 6.793, 5.536], [4.505, 8.731, 10.502], [8.683, 5.002, 6.914], [8.932, 0.473, 11.14], [8.724, 3.623, 12.182], [4.441, 1.236, 14.559], [5.403, 3.307, 6.509], [3.148, 7.397, 7.713], [1.824, 9.548, 8.037], [3.17, 6.574, 6.308], [3.683, 3.306, 8.487], [4.172, 9.455, 9.104], [5.944, 9.069, 11.137], [8.279, 2.297, 13.022], [9.192, 6.941, 11.095], [3.413, 3.293, 10.116], [4.391, 7.088, 10.361], [0.199, 6.823, 6.059], [8.494, 9.266, 6.63], [4.538, 7.1, 5.58], [6.724, 8.22, 5.059], [3.391, 1.749, 10.684], [4.28, 0.987, 12.953], [7.877, 6.436, 6.693], [0.592, 8.653, 8.624], [1.981, 3.926, 10.584], [10.077, 9.801, 9.108], [9.042, 0.424, 9.556], [0.237, 7.358, 11.352], [6.453, 8.933, 12.696], [7.638, 0.006, 8.868], [7.821, 6.373, 11.78], [2.513, 10.609, 17.863], [3.407, 5.007, 6.56], [8.854, 4.558, 8.488], [1.017, 6.036, 11.886], [5.357, 8.448, 5.997], [8.153, 5.052, 12.689], [4.016, 9.436, 6.339], [3.41, 9.506, 11.434], [8.147, 7.855, 5.848], [7.968, 3.675, 6.229], [6.979, 1.038, 6.521], [7.304, 10.127, 7.342], [3.193, 0.588, 11.851], [5.251, 5.709, 10.013], [3.472, 0.214, 15.398], [4.506, 4.257, 7.476], [0.11, 7.644, 7.46], [5.345, 5.358, 8.389], [7.36, 10.229, 13.016], [3.329, 9.028, 7.788], [9.567, 7.525, 5.08], [6.842, 2.643, 6.857], [8.044, 3.446, 10.734], [9.838, 0.29, 13.553], [5.294, 8.84, 13.77], [8.557, 0.716, 12.682], [4.534, 4.387, 10.676], [1.223, 9.625, 14.77], [6.727, 5.978, 10.63], [1.264, 4.422, 11.957], [0.436, 8.571, 12.432], [1.678, 0.494, 12.461], [9.682, 4.039, 24.995], [2.779, 9.58, 19.586], [-0.037, 10.447, 17.202], [9.68, 10.73, 23.47], [4.431, 9.611, 23.183], [6.112, 5.762, 21.163], [4.338, 7.073, 20.801], [4.43, 6.889, 22.983], [4.431, 4.36, 23.173], [6.178, 4.04, 24.993], [2.679, 8.176, 21.16], [7.93, 9.615, 23.177], [4.714, 1.836, 20.812], [6.18, 5.478, 23.464], [9.683, 6.846, 24.935], [9.678, 1.596, 24.947], [4.415, 3.271, 19.355], [0.93, 9.61, 23.178], [9.566, 5.761, 21.32], [5.849, 5.999, 17.462], [0.93, 8.137, 24.567], [2.253, 10.849, 21.109], [5.508, 9.414, 15.769], [7.931, 4.365, 23.181], [9.73, 7.543, 17.624], [4.16, 5.642, 19.28], [7.979, 5.806, 19.271], [7.621, 6.962, 17.188], [4.438, 1.639, 22.986], [7.93, 6.892, 22.981], [2.677, 9.286, 24.997], [6.426, 0.448, 21.424], [0.907, 4.987, 15.386], [6.274, 3.15, 21.234], [6.198, 4.351, 19.643], [0.93, 2.891, 24.572], [7.777, 7.189, 20.756], [4.43, 8.139, 24.57], [7.642, 8.369, 18.838], [5.892, 0.827, 15.101], [9.683, 5.476, 23.464], [2.681, 6.843, 24.939], [0.935, 6.887, 22.981], [9.679, 9.287, 24.994], [2.68, 10.724, 23.469], [9.621, 9.241, 18.737], [6.18, 6.846, 24.938], [6.181, 9.288, 24.996], [7.932, 1.644, 22.986], [0.874, 1.817, 21.01], [0.932, 4.358, 23.177], [6.038, 8.337, 20.715], [2.682, 4.037, 24.994], [2.681, 5.476, 23.464], [7.93, 8.142, 24.566], [4.432, 2.892, 24.568], [2.683, 1.595, 24.938], [7.954, 1.768, 20.785], [0.926, 1.637, 22.989], [0.886, 5.716, 19.638], [3.926, 8.012, 18.892], [6.181, 10.73, 23.471], [2.641, 4.288, 19.92], [8.282, 10.709, 19.318], [7.15, 8.377, 15.962], [7.931, 2.892, 24.572], [6.301, 1.532, 19.321], [9.637, 3.133, 21.205], [6.185, 1.597, 24.946], [2.768, 5.647, 21.39], [4.502, 10.493, 19.978], [0.814, 7.273, 20.888], [2.217, 4.115, 13.234], [7.291, 7.538, 12.738], [8.178, 2.197, 16.492], [2.777, 2.854, 21.245], [2.434, 3.806, 15.158], [1.538, 2.232, 15.908], [3.025, 7.184, 13.746], [9.704, 4.454, 19.822], [3.876, 6.579, 17.45], [1.929, 6.564, 17.327], [8.055, 3.394, 19.334], [5.742, 9.95, 17.69], [9.487, 8.243, 20.696], [-0.469, 4.474, 17.844], [4.188, 7.912, 16.221], [0.914, 3.189, 19.476], [1.598, 0.359, 16.297], [6.372, 10.028, 19.403], [4.01, 2.763, 14.806], [9.765, 0.606, 21.306], [3.478, 4.939, 16.203], [0.95, 8.748, 19.37], [8.841, 5.917, 15.99], [0.063, 5.908, 16.847]]}, "run_times": ["melt and quench of 2 cells with the learned potential PET-MAD, 64 runs (168 atoms): 2,110 to 6,771 s each on 4 vCPUs (AMD EPYC, Intel Xeon).", "r²SCAN relaxation, 128 runs (168 atoms): 144 to 1,174 s each on 16 vCPUs (AMD EPYC, Intel Xeon).", "HSE06 single point, 4 runs (168 atoms): 467 to 1,101 s each on 16 vCPUs (AMD EPYC)."]}